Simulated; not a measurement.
{"film": "amorphous In–Ga–Zn oxide (In:Ga:Zn = 3:1:1)", "defect": "an oxygen vacancy", "method": "Plane-wave PAW DFT in VASP 6.6.1, with the potentials In_d, Ga_d_GW, Zn, O and H, at 450 eV, in a periodic amorphous cell of about 72 metal atoms, made self-consistent at the one k-point (¼, ¼, ¼). Each run begins with a rough one in PBEsol, which in a charged cell gives a BRMIX warning, as it starts from neutral atoms. Every run is a single point at a structure that r²SCAN relaxed in our DFT code, in a cell that a learned potential had quenched. A defect's structure is a minimum from a search about one site. It needn't be the lowest there, nor its charge the stable one. The cell has one defect for about 100 O, and a uniform background cancels any charge. Its O are matched to the perfect film's by the least movement, which also names any vacant site, and a distance from the defect is from the nearest of that site and its H. The O K edge is the absorption of X-rays by one O's 1s electron, in the dipole approximation, as the mean of three polarisations. The cell is made self-consistent, without spin, with a whole 1s electron or half of one taken from that O and from the cell, in the meta-GGA r²SCAN or LAK. With that density held, the empty levels are found at four special k-points. A line's energy is its level, plus the cost in total energy of the whole hole in the same functional, plus one constant for each method, which puts crystalline ZnO's highest peak at 537.6 eV, the median of seven published spectra, which span 1.1 eV. Lines are Gaussians, 1 eV wide at half height, and there are no vibrations or excitations of a second electron. Everything is for 528 to 548 eV. The edge is where the cross-section first reaches 0.25 Mb, the mean energy is weighted by it, and a peak is a maximum that stands out by 3% of the highest. An initial-state shift is the depth of r²SCAN's 1s level with no hole, less the mean in the perfect cell. For that, the levels of the half of the atoms that lie furthest from the defect are aligned with the perfect cell's. The O is the hydroxyl's, or at a vacancy the one within 4 Å whose level the vacancy changes most, up or down. It's compared with the O at the same site of the perfect film. A film's spectrum would be the mean over all its O. In, Ga and Zn count as bonded to O within 2.65, 2.35 and 2.5 Å, and to H within 2.45, 2.2 and 2.25, and H to O within 1.3.", "film's_making": "The film is modelled by 8 cubic, periodic and stoichiometric cells of 168 atoms, with no surface and no hydrogen of their own. A learned potential cooled each from a melt, at 10 K/ps from 1,900 to 700 K, at no pressure. r²SCAN relaxed the cells to zero pressure, though a cube keeps a shear stress of about 1 GPa, and aged them: it put a vacancy (neutral, and +2) or a proton at each O, or a hydride beside each metal atom, relaxed, undid that and relaxed again, and kept any form that was over 0.04 eV lower with no O–O or metal–metal bond. A wider search can still find lower ones. A sputtered or ALD film isn't made so, and its structure may differ.", "known_errors": "At three sites in r²SCAN with a whole hole, a 3×3×3 mesh in place of the four k-points changed the cross-section by 1% on average, and moved the edge and peaks by at most 0.1 eV, though a faint peak can come or go. No larger cell was tried, and no second code has repeated a spectrum.", "lab_check": "Six measured peaks of crystalline β-Ga₂O₃, In₂O₃ and Mg(OH)₂ were compared with our nearest ones. On the scale that we had fixed beforehand, from the highest peaks of ZnO and MgO, r²SCAN's with a whole hole were 1.0 eV off on average, or 30% of the peaks' spacing, which misses our bar of 15%. That matched different peaks of MgO, so after seeing the spectra we set the scale here on ZnO alone. On it the miss is 0.5 eV (15%) with a whole hole in either functional, which is no fresh test. Half a hole does as well on the oxides, but gives no separate first peak in the hydroxide. The heights weren't checked, and we found no measured spectrum of a film like these or of a defect.", "series": "O K edges: oxygen vacancies in amorphous In–Ga–Zn oxide (In:Ga:Zn = 3:1:1)", "cell": {"name": "cell 1, site 112", "atoms_with_no_defect": "In42 Ga14 Zn14 O98", "side_Å": 13.01, "film's_density_g/cm³": 6.27}, "charge": "0", "metals_about_the_vacant_site_in_the_perfect_film": "In2Ga", "atoms_within_4_Å_of_the_defect_or_described_below,_by_their_numbers_in_this_cell,_xyz_in_Å": "the vacant site: 0.00 0.00 0.00; Ga 52: -0.08 0.57 -1.46; In 41: 1.33 0.83 1.13; O 129: -1.90 -0.06 -1.34; In 12: -2.40 -1.02 0.41; O 147: 2.37 -1.09 1.32; O 108: 0.36 0.10 2.91; O 87: 2.73 1.21 -0.45; O 151: 1.82 -2.18 -1.14; O 131: -0.08 2.46 -1.83; O 150: -0.42 -2.76 1.58; O 99: -2.53 0.20 2.03; O 101: 0.05 -0.21 -3.29; O 81: 1.19 3.04 1.16; In 37: 1.56 -3.05 0.77; In 22: 3.54 -0.98 -0.56; O 71: -1.78 3.23 0.67; In 9: 1.46 -1.80 -3.12; O 82: -0.30 -2.96 -2.60", "about_this_form": ["In r²SCAN this form's highest filled level lies over the conduction edge or within 0.3 eV of it, so in a larger cell the band may take its electrons."], "O": "atom 150", "is": "the most changed O within 4 Å", "neighbours_(and_how_many_O_each_metal_has)": "Ga at 1.85 Å (4 O), In at 2.15 Å (6 O), In at 2.18 Å (6 O)", "from_the_defect_Å": 3.21, "in_the_perfect_film": "Ga at 1.88 Å (4 O), In at 2.17 Å (6 O), In at 2.24 Å (6 O), In at 2.38 Å (5 O)", "moved_from_there_Å": 0.09, "initial-state_shift_in_r²SCAN_eV": 0.56, "of_which_the_change_from_the_perfect_film_eV": -0.3, "absorption_in_the_perfect_film": {"cross-section_in_Mb_at_every_0.5_eV_from_528_eV": {"r²SCAN, whole hole": "0.00 0.00 0.00 0.00 0.00 0.00 0.01 0.04 0.13 0.40 0.91 1.38 1.48 1.18 0.84 0.64 0.61 0.67 0.66 0.64 0.63 0.59 0.57 0.61 0.60 0.51 0.42 0.37 0.35 0.33 0.30 0.27 0.23 0.22 0.27 0.33 0.36 0.35 0.35 0.39 0.43", "r²SCAN, half a hole": "0.00 0.00 0.00 0.00 0.00 0.01 0.02 0.07 0.18 0.42 0.79 1.18 1.36 1.34 1.14 0.88 0.83 0.85 0.84 0.84 0.75 0.68 0.72 0.79 0.78 0.68 0.58 0.52 0.46 0.40 0.35 0.30 0.26 0.29 0.34 0.36 0.36 0.37 0.41 0.44 0.46", "LAK, whole hole": "0.00 0.00 0.00 0.00 0.00 0.00 0.01 0.05 0.16 0.47 1.00 1.41 1.43 1.10 0.79 0.62 0.60 0.64 0.62 0.60 0.59 0.56 0.54 0.57 0.58 0.49 0.41 0.37 0.34 0.32 0.30 0.26 0.23 0.23 0.27 0.33 0.35 0.34 0.35 0.38 0.42"}, "peaks_in_eV_(and_Mb)": {"r²SCAN, whole hole": "533.8 (1.50), 536.6 (0.68), 539.7 (0.62)", "r²SCAN, half a hole": "534.2 (1.37), 539.7 (0.80)", "LAK, whole hole": "533.7 (1.48), 536.5 (0.64), 539.8 (0.59)"}, "edge_eV": {"r²SCAN, whole hole": 532.28, "r²SCAN, half a hole": 532.18, "LAK, whole hole": 532.19}, "mean_energy_eV": {"r²SCAN, whole hole": 538.2, "r²SCAN, half a hole": 538.37, "LAK, whole hole": 538.14}}, "absorption_with_the_defect": {"cross-section_in_Mb_at_every_0.5_eV_from_528_eV": {"r²SCAN, whole hole": "0.00 0.00 0.00 0.00 0.00 0.01 0.03 0.10 0.29 0.66 1.04 1.30 1.21 0.94 0.70 0.58 0.64 0.66 0.54 0.55 0.63 0.63 0.60 0.58 0.53 0.47 0.45 0.42 0.37 0.33 0.30 0.27 0.26 0.29 0.33 0.36 0.39 0.39 0.41 0.45 0.47", "r²SCAN, half a hole": "0.00 0.00 0.00 0.00 0.00 0.02 0.06 0.16 0.37 0.65 0.90 1.06 1.19 1.21 1.00 0.83 0.85 0.74 0.66 0.69 0.72 0.74 0.75 0.75 0.70 0.65 0.60 0.53 0.44 0.39 0.35 0.31 0.32 0.35 0.36 0.38 0.39 0.42 0.47 0.50 0.53", "LAK, whole hole": "0.00 0.00 0.00 0.00 0.00 0.01 0.04 0.13 0.35 0.75 1.08 1.27 1.15 0.88 0.67 0.58 0.63 0.61 0.50 0.52 0.60 0.60 0.57 0.56 0.50 0.44 0.44 0.41 0.37 0.33 0.29 0.27 0.26 0.29 0.33 0.37 0.38 0.38 0.40 0.45 0.47"}, "peaks_in_eV_(and_Mb)": {"r²SCAN, whole hole": "533.6 (1.31), 536.3 (0.68), 538.2 (0.64)", "r²SCAN, half a hole": "534.3 (1.23), 539.2 (0.76)", "LAK, whole hole": "533.5 (1.28), 536.2 (0.64), 538.2 (0.61)"}, "edge_eV": {"r²SCAN, whole hole": 531.93, "r²SCAN, half a hole": 531.75, "LAK, whole hole": 531.84}, "mean_energy_eV": {"r²SCAN, whole hole": 538.33, "r²SCAN, half a hole": 538.45, "LAK, whole hole": 538.28}}, "change_from_the_perfect_film_eV": {"edge": {"r²SCAN, whole hole": -0.35, "r²SCAN, half a hole": -0.42, "LAK, whole hole": -0.36}, "mean energy": {"r²SCAN, whole hole": 0.13, "r²SCAN, half a hole": 0.07, "LAK, whole hole": 0.14}}, "run_times": ["r²SCAN ground state, with core levels and field gradients, in VASP, 2 runs (167 to 168 atoms): 529 to 807 s each on 16 vCPUs (AMD EPYC, Intel Xeon).", "r²SCAN single point with a core hole, and its absorption at that density, in VASP, 2 runs (167 to 168 atoms): 1,978 to 2,627 s each on 16 vCPUs (AMD EPYC, Intel Xeon).", "r²SCAN single point with half a core hole, and its absorption at that density, in VASP, 2 runs (167 to 168 atoms): 1,708 to 2,324 s each on 16 vCPUs (AMD EPYC, Intel Xeon).", "LAK single point with a core hole, and its absorption at that density, in VASP, 2 runs (167 to 168 atoms): 1,807 to 3,084 s each on 16 vCPUs (AMD EPYC, Intel Xeon).", "LAK ground state, with core levels and field gradients, in VASP, 2 runs (167 to 168 atoms): 745 to 913 s each on 16 vCPUs (AMD EPYC, Intel Xeon)."]}